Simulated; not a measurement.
{"formula": "Be(H2PO2)2", "space_group": "P4_12_12", "property": "point defect", "of": {"defect": "interstitial Li"}, "method": {"name": "HSE06 supercell at one k-point, with the atoms held where r²SCAN+rVV10 left them after a search in PBEsol, and corrected for its size", "program": "VASP 6.6.1, with our DFT code for the band gap and the permittivities, and pydefect 0.10.1 for the correction"}, "notes": ["Charges from +1 to −1 were calculated, in a supercell of 176 atoms whose images lie 10.0 Å apart. There, at one mean-value k-point, away from Γ, VASP relaxed seven defect structures with PBEsol, and then, with r²SCAN+rVV10, the best at each charge that the defect held. A relaxation stops, often at its first step in the second functional, once it is predicted to gain under 4 meV more in the first or 8 meV in the second, and that gain is counted. One that runs out of steps may have up to 50 meV left. The size correction (after Kumagai and Oba) uses a static permittivity of 3.9 to 4.2 by axis.", "Only its likeliest places were calculated, so a lower one may have been missed. Only the nearest neighbours are listed, so longer bonds may be left out.", "The remaining notes are on the crystal's structure and ground state.", "The gap in r²SCAN+rVV10 is typically 20 to 30% too narrow, by our tests."], "caution": "Some of these results are doubtful; see the notes after them.", "structure": {"cell": {"a": 4.998, "c": 19.024}, "sites": [["Be", "4a", 0.01, 0.01, 0], ["H", "8b", 0.0075, 0.1623, 0.1851], ["H", "8b", 0.018, 0.4378, 0.3543], ["P", "8b", 0.0036, 0.4411, 0.1752], ["O", "8b", 0.0565, 0.2197, 0.9362], ["O", "8b", 0.0617, 0.7113, 0.9715]], "relaxed_in": "r²SCAN+rVV10", "starting_structure": "a measured one from the Crystallography Open Database"}, "values": {"host_band_gap_eV": 7.52, "stable_charges": [1], "further_charges_may_be_stable": true, "transition_levels": []}, "ground_state": {"method": "r²SCAN+rVV10", "program": "our DFT code", "energy_above_hull_meV_per_atom": 32, "magnetic_order": "none"}, "notes_on_the_results": {"notes": ["VASP then ran HSE06 on three of the defect's structures and on the perfect cell, with the atoms held. Those are the states that were stable in r²SCAN or might become so, and the hybrid hasn't tested any other charge. The valence-band top is the perfect cell's highest level, moved by r²SCAN's step from its k-point to the true top, and the gap of 7.5 eV is HSE06's by our DFT code.", "The study in r²SCAN has these doubts. A charge more negative than 0 would be unusual for this defect, and isn't counted. Whether a charge more negative than +1 is stable isn't known, since that turns on an energy that this method can't give. The hybrid ran only on its structures, so a level beside a charge of −1 isn't settled here either.", "As the Fermi level rises through the gap, the defect's charge seems to go from +1 to −1. (+1/−1) isn't settled, and came out 5.40 eV above the valence-band top and 2.12 eV below the conduction-band bottom. It takes more than one electron at once (negative U), and there the charge 0 lies 0.48 eV higher.", "Counting from the valence-band top, the study from r²SCAN+rVV10's energies, in the same gap, has (+1/−1) at 5.31 eV. Not all of that study's levels are settled.", "At a charge of +1, it has 4 O at 2.08 to 2.11 Å and 2 H at 2.33 Å. At a charge of −1, it has 3 O at 1.97 to 2.10 Å and 4 H at 2.16 to 2.36 Å, and 2 H atoms have moved 1.7 to 2.0 Å off their sites.", "At a charge of −1, HSE06 leaves a force of 0.7 eV/Å, net of any in the perfect cell, on an atom, so that state might gain up to some tenths of an eV by relaxing.", "At a charge of −1 the defect has more electrons than its kind usually holds. The extra electrons may be trapped on the host's atoms beside it, and no run shows whether they would be lower if trapped far away.", "HSE06 often makes so wide a gap too narrow, by a few tenths of an eV or, in the widest, by over 2 eV, so levels may lie further from one edge or both than is given, and one just inside the true gap may be missed.", "The remaining notes are on the crystal's structure and ground state.", "Its volume ends 6% smaller than in the measured structure from which it began. The calculation leaves out thermal and zero-point expansion."], "on_the_method": {"known_error": "This sort of defect wasn't checked systematically, but donors' levels deeper than 0.1 eV were 0.3 eV from measured ones on average, and anion vacancies' 0.5 eV."}}, "run_times": {"this_property": ["Our DFT code, r²SCAN single point (44 atoms, 32 k-points): 18 s on 4 vCPUs (AMD EPYC).", "Our DFT code, r²SCAN single point (44 atoms, 98 k-points): 16 s on 16 vCPUs (AMD EPYC).", "Our DFT code, r²SCAN single point with band energies (44 atoms, 32 k-points, bands at 26 k-points): 21 s on 16 vCPUs (AMD EPYC).", "Our DFT code, r²SCAN single point with band energies (44 atoms, 32 k-points, bands at 3 k-points): 21 s on 4 vCPUs (AMD EPYC).", "Our DFT code, HSE06 single point (44 atoms, 16 k-points): 65 s on 16 vCPUs (Intel Xeon).", "Our DFT code, r²SCAN single point with band energies (44 atoms, 36 k-points, bands at 4 k-points): 23 s on 4 vCPUs (Intel Xeon).", "Our DFT code, r²SCAN DFPT Γ-point phonons, permittivity and Born charges with their ground state (44 atoms, 32 k-points, further k-points of its own for the field's response): 2.6 min on 16 vCPUs (Intel Xeon).", "pydefect, finite-size charge corrections, 9 runs: 2 to 4 s each on 4 vCPUs, summing to 24 s.", "Its runs, timed or not, include those on the perfect crystal, and the semilocal search for the defect's structures."]}}